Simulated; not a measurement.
{"formula": "Bi0.5Sb1.5S3", "space_group": "Pnma", "property": "random alloy", "of": {"alloy": "(Bi1-xSbx)2S3", "x": 0.75}, "method": {"name": "r²SCAN+rVV10 on a special quasirandom cell of 120 atoms, at 0 K and without the entropy of mixing; the gap is HSE06's without spin–orbit coupling, self-consistent on one k-point, plus what a dense mesh adds in the end members, and with degenerate band edges averaged", "program": "The DFT code, and icet 4.0 for the arrangement", "known_error": "In our tests on 56 compounds of Tl, Pb or Bi, HSE06 without spin–orbit coupling missed the measured gap by 0.5 eV on average, and was usually too wide; in 15 alloys, mostly of tetrahedral semiconductors, its bowing was 0.2 eV off on average."}, "notes": ["A point with no name holds a band edge of an end member, and in the alloy may lie on a valley's slope.", "The distances are means over each shared site's 3 or 5 nearest atoms.", "Bi is spread evenly over 2 kinds of site, though real atoms may prefer one.", "Coordinates of k are in the reciprocal axes of the conventional cell."], "caution": "Some of these results are doubtful; see the notes after them.", "values": {"band_gap_eV": 1.92, "band_gap_with_spin_orbit_eV": 1.71, "gap_type": null, "valence_top_at": "Γ", "conduction_bottom_at": "zone-boundary point k = (0, 0, 0.5)", "least_direct_gap_eV": 1.96, "gaps_to_the_conduction_edge_at_other_points_eV": {"near k = (0, 0.26, 0)": 2.1, "near k = (0.33, 0, 0)": 2.22}, "bowing_at_this_x_eV": 0.09, "bowing_with_spin_orbit_eV": 0.44, "end_members_gaps_in_this_structure_eV": {"Bi2S3": 1.98, "Sb2S3": 1.82}, "mixing_energy_meV_per_atom": 0.3, "interaction_parameter_eV_per_shared_site": 0.004, "formation_energy_eV_per_atom": -0.353, "density_g_per_cm3": 5.12, "volume_Å3_per_atom": 24.85, "volume_above_vegards_law_percent": 0.1, "mean_nearest_neighbour_distances_Å": {"Bi–S": 2.75, "Sb–S": 2.65}}, "structure": {"cell": {"a": 11.451, "b": 3.883, "c": 11.178}, "sites": [[{"Bi": 0.25, "Sb": 0.75}, "4c", 0.0257, 0.25, 0.1734], [{"Bi": 0.25, "Sb": 0.75}, "4c", 0.3493, 0.25, 0.9652], ["S", "4c", 0.0493, 0.25, 0.6245], ["S", "4c", 0.2072, 0.25, 0.3084], ["S", "4c", 0.3765, 0.25, 0.5596]], "relaxed_in": "r²SCAN+rVV10", "starting_structure": "one between the relaxed Bi2S3 and Sb2S3, both begun in the structure of Bi2S3, which is a measured one from the Crystallography Open Database"}, "ground_state": {"method": "r²SCAN+rVV10", "program": "dft", "energy_above_hull_meV_per_atom": 0}, "notes_on_the_results": {"notes": ["The direct and indirect gaps are too close to tell which is the smaller.", "The gap with spin–orbit coupling is HSE06's, less the 0.21 eV that the coupling takes from r²SCAN+rVV10's gap in this cell.", "The bowing is of the gap from Γ to zone-boundary point k = (0, 0, 0.5), which is 2.27 eV in Bi2S3 and 1.82 in Sb2S3.", "The structure is the supercell's average, in Bi2S3's symmetry, and the atoms lie up to 0.19 Å from its sites. A learned potential took the relaxation's first steps, and DFT finished it.", "The formation energy is relative to rhombohedral Sb, rhombohedral Bi and orthorhombic S₈.", "Another structure of this formula, one from Alexandria in space group P2_1/m, lies 22 meV per atom above the crystal."]}, "run_times": {"this_property": ["r²SCAN+rVV10 single point, 2 runs (20 atoms): 8 s (12 k-points) and 31 s (20 k-points, spin-polarised) on 4 vCPUs.", "r²SCAN+rVV10 relaxation (20 atoms, 20 k-points, 7 steps): 17 s on 4 vCPUs (AMD EPYC 9R45).", "r²SCAN+rVV10 relaxation (20 atoms, 90 k-points, 2 steps): 17 s on 16 vCPUs (AMD EPYC).", "r²SCAN+rVV10 single point with band energies, 3 runs (20 atoms, 20 k-points): from 5 s (bands at 22 k-points) to 8 s (bands at 59 k-points) on 16 vCPUs (AMD EPYC), summing to 20 s.", "r²SCAN+rVV10 single point with band energies, 2 runs (20 atoms, 20 k-points, bands at 10 k-points): 9 to 11 s each on 4 vCPUs (AMD EPYC).", "r²SCAN+rVV10+SOC single point with band energies, 2 runs (20 atoms, 12 k-points): 13 s (bands at 16 k-points) and 18 s (with a search for the band edges over many further k-points) on 16 vCPUs (AMD EPYC).", "The learned potential PET-MAD, first guess at the structure, which DFT may not use (20 atoms): 12 s on 4 vCPUs (Intel Xeon).", "r²SCAN+rVV10 single point, 4 runs (20 atoms): from 31 s to 54 s (both of those: 48 k-points) on 4 vCPUs (Intel Xeon), summing to 2.5 min.", "r²SCAN+rVV10 relaxation, 4 runs: from 7 s (20 atoms, 12 k-points, 6 steps) to 8.0 min (120 atoms, 2×2×2 k-mesh, 8 steps) on 16 vCPUs (Intel Xeon), summing to 8.7 min.", "r²SCAN+rVV10 relaxation (20 atoms, 12 k-points, 7 steps): 43 s on 4 vCPUs (Intel Xeon).", "r²SCAN+rVV10 single point with band energies, 4 runs: from 6 s (20 atoms, 20 k-points, bands at 18 k-points) to 72 s (120 atoms, 1 k-point, bands at 4 k-points) on 16 vCPUs (Intel Xeon), summing to 1.7 min.", "r²SCAN+rVV10 single point with band energies, 4 runs (20 atoms): from 12 s to 23 s (both of those: 20 k-points, bands at 8 k-points) on 4 vCPUs (Intel Xeon), summing to 63 s.", "The learned potential PET-MAD, relaxations of the shaken end members, with the choice of their supercell (120 atoms): 51 s on 4 vCPUs (Intel Xeon).", "HSE06 single point with band energies, 2 runs (20 atoms, bands at 5 k-points): 20 s (32 k-points) and 21 s (24 k-points) on 32 vCPUs (Intel Xeon).", "HSE06 single point with band energies, 2 runs (20 atoms, 6 k-points, bands at 5 k-points): 47 to 60 s each on 16 vCPUs (Intel Xeon).", "icet and the learned potential PET-MAD, search for a special quasirandom structure, and its relaxation to start DFT from (120 atoms): 77 s on 4 vCPUs (Intel Xeon).", "r²SCAN+rVV10+SOC single point with band energies, 3 runs: from 10 s (20 atoms, 6 k-points, bands at 5 k-points) to 2.0 min (120 atoms, 1 k-point, bands at 2 k-points) on 16 vCPUs (Intel Xeon), summing to 2.3 min.", "HSE06 single point with unfolded bands (120 atoms, 1 k-point, bands at 4 k-points): 44 min on 32 vCPUs (Intel Xeon).", "Together these used 29 vCPU-hours.", "Of these, the runs added for a random alloy's supercell (methods run: r²SCAN+rVV10, a learned potential, HSE06, r²SCAN+rVV10+SOC) used 28 vCPU-hours.", "A calculation may also rest on runs that weren't added for it.", "Its runs, timed or not, include those on its pure end members."]}}